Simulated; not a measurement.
{"formula": "Mg3NiRh2", "space_group": "Cmmm", "property": "plasma frequency and Fermi velocity", "method": {"name": "r²SCAN", "program": "The DFT code and BoltzTraP2 26.3.1", "known_error": "In our tests on 28 metals, its plasma frequencies missed the measured ones by 13% in the median and were mostly too high, most of all in the magnets Fe and FeSn, at 1.7 and 2.6 times the measured."}, "notes": ["BoltzTraP2 interpolated the bands from 3687 irreducible k-points. The sums over the Fermi surface are at 300 K, without spin–orbit coupling. The plasma frequency is Drude's, unscreened. All electrons are taken to have one mean free path λ, which isn't calculated. Correlations that make electrons heavier are left out.", "These are the figures of the magnetic order that is given, and can change much with that order."], "caution": "The crystal's structure or ground state is in some doubt; see the notes after the results.", "structure": {"cell": {"a": 4.302, "b": 12.926, "c": 3.115}, "sites": [["Mg", "2a", 0, 0, 0], ["Mg", "4i", 0, 0.3328, 0], ["Ni", "2c", 0.5, 0, 0.5], ["Rh", "4j", 0, 0.1629, 0.5]], "relaxed_in": "r²SCAN", "starting_structure": "a calculated one from the Alexandria database"}, "values": {"plasma_frequency_eV": 5.25, "rms_fermi_velocity_1e5_m_per_s": 6.1, "resistivity_times_mean_free_path_1e-16_ohm_m2": 11.6, "lowest_plasma_frequency_eV": 4.83, "highest_plasma_frequency_eV": 5.59, "resistivity_times_mean_free_path_along_best_axis_1e-16_ohm_m2": 9.68, "resistivity_times_mean_free_path_along_worst_axis_1e-16_ohm_m2": 14.0}, "ground_state": {"method": "r²SCAN", "program": "dft", "energy_above_hull_meV_per_atom": 15, "magnetic_order": "antiferromagnetic", "kind_of_order_is_decided_in_this_method": false}, "notes_on_the_results": {"notes": ["The plasma frequency is 5.59 eV along c, 5.30 along a and 4.83 along b, with a root mean square of 5.25. On their own k-mesh, these sums have 0.41 states per eV and atom at the Fermi level.", "The resistivity times λ is 9.68 × 10⁻¹⁶ Ω m² along c, 11.9 along a and 14.0 along b, with a harmonic mean of 11.6.", "The remaining notes are on the crystal's structure and ground state.", "The magnetic order is undecided, since the lowest states are too close to rank with confidence. DFT often gives a metal weak moments that the real one lacks, so this one's may not be real."]}, "run_times": {"this_property": ["r²SCAN single point with band energies, 17 runs (12 atoms, 480 k-points, spin-polarised): from 21 s (bands at 90 k-points) to 67 s (bands at 527 k-points) on 16 vCPUs, summing to 13 min.", "BoltzTraP2, band interpolation and Boltzmann transport, 4 runs (12 atoms, 20 bands): from 16 s (90 irreducible k-points) to 30 s (1,408 irreducible k-points) on 4 vCPUs (AMD EPYC), summing to 79 s.", "BoltzTraP2, band interpolation and Boltzmann transport (12 atoms, 20 bands, 3,687 irreducible k-points): 54 s on 32 vCPUs (Intel Xeon).", "Together these used 4.0 vCPU-hours."]}}